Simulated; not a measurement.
{"formula": "EuNb6Cl18", "space_group": "R-3", "property": "relaxed structure and formation energy", "method": {"name": "r²SCAN+rVV10", "program": "dft"}, "notes": ["A learned potential took the relaxation's first steps, and DFT finished it. No distortion of lower symmetry was looked for, except any that an order of spins or orbitals brings, so the crystal may be unstable against one.", "The hull is built from a list of measured and predicted phases of these elements, in the same method. Most of those were relaxed by a learned potential and then loosely by DFT, which in a few left the potential's cell as it was.", "In our tests the cohesive energies of 22 transition metals missed by 0.4 eV per atom on average, and a compound carries its elements' errors in proportion.", "The states at the Fermi level are averaged over about 0.1 eV.", "A label such as Cl1 counts that element's sites, in the structure's order.", "Our list of phases has no other structure of this formula, so none was compared.", "r²SCAN can make the volume of a compound of divalent Eu 5% too small."], "caution": "Some of these results are doubtful; see the notes after them.", "values": {"formation_energy_eV_per_atom": -1.767, "energy_above_hull_meV_per_atom": 33, "cohesive_energy_eV_per_atom": 4.43, "band_gap_eV": 0.0, "states_at_fermi_level_per_eV_per_atom": 0.47, "unenhanced_sommerfeld_coefficient_mJ_per_K2_per_mol_of_atoms": 1.11, "density_g_per_cm3": 3.52, "volume_Å3_per_atom": 25.44, "magnetic_order": "ferrimagnetic", "kind_of_order_is_decided_in_this_method": false, "net_moment_μB_per_formula_unit": 0.39, "dimensions_of_bonding": 3, "is_polar": false, "nearest_neighbours_Å": {"Nb–Cl": 2.43, "Eu–Cl": 2.78}, "neighbours": {"Eu": "6 Cl at 2.78 Å [EuCl₆ octahedron]", "Nb": "5 Cl (4 at 2.43 and 1 at 2.57 Å) and 4 Nb (2 at 2.98 and 2 at 2.99 Å) [NbCl₅ square pyramid]", "Cl1": "1 Nb at 2.57 Å and 1 Eu at 2.78 Å", "Cl2": "2 Nb at 2.43 Å (76° apart)", "Cl3": "2 Nb at 2.43 Å (76° apart)"}, "lowest_mixture_of_other_formulas": [{"formula": "Nb3Cl8", "space_group": "P-3m1", "share_of_atoms": 0.807, "formation_energy_eV_per_atom": -1.655, "structure_is_from": "the Materials Project"}, {"formula": "Eu6Cl13", "space_group": "C2/c", "share_of_atoms": 0.127, "formation_energy_eV_per_atom": -2.831, "structure_is_by_analogy": true}, {"formula": "Nb3Cl7", "space_group": "Cmce", "share_of_atoms": 0.067, "formation_energy_eV_per_atom": -1.604, "structure_is_from": "the Materials Project"}], "energy_above_that_mixture_meV_per_atom": 33}, "structure": {"cell": {"a": 9.269, "c": 25.642}, "sites": [["Eu", "3a", 0, 0, 0], ["Nb", "18f", 0.0343, 0.2004, 0.5476], ["Cl", "18f", 0.0416, 0.2646, 0.9379], ["Cl", "18f", 0.0392, 0.2294, 0.3911], ["Cl", "18f", 0.0651, 0.247, 0.1668]], "relaxed_in": "r²SCAN+rVV10", "before_relaxation": {"source": "a guess, made by putting other elements into another crystal's structure, and relaxing or resizing it with learned potentials", "space_group": "R-3", "cell": {"a": 9.593, "c": 25.808}, "sites": [["Eu", "3a", 0, 0, 0], ["Nb", "18f", 0.0425, 0.1959, 0.547], ["Cl", "18f", 0.0144, 0.2441, 0.9379], ["Cl", "18f", 0.0489, 0.2277, 0.3913], ["Cl", "18f", 0.0588, 0.2613, 0.167]]}}, "notes_on_the_results": {"notes": ["Through its 6 Cl, Eu shares corners with 6 Nb. Through its 5 Cl, Nb shares corners with 1 Eu and 4 Nb (Nb–Cl–Nb 76°).", "The formation energy is relative to distorted bcc Eu (antiferromagnetic in r²SCAN+rVV10), bcc Nb and Cl₂ molecules.", "The magnetic order is undecided, since the lowest states are too close to rank with confidence.", "A non-collinear magnetic order, of which none was calculated, is likely to be lower.", "Any gap is under 0.05 eV. Its Fermi level lies less than 0.1 eV above a gap of about 0.4 eV, with 2 electrons between them for every 50 atoms, and about 0.2 eV below a gap of about 0.8 eV, with 4 holes between them for every 50 atoms. r²SCAN puts europium's filled 4f states too high, which often closes a gap, and then makes its magnetic order unreliable. In that functional the crystal's electrons nearly fill whole bands, so the real one may well be a semiconductor.", "r²SCAN+rVV10 can choose the wrong magnetic order in a metal."], "on_the_method": {"known_error": "On compounds with a large volume per atom in our tests, it missed measured formation enthalpies by 0.06 eV per atom and volumes by 1.7% on average. Its competing phases and elements may have used any of our builds. Put on one zero, their energies agreed within 0.13 meV per atom in nine of ten, but about one magnetic run in fifty ended in another state."}}, "run_times": {"relaxation_and_ground_state": ["The learned potential PET-OMat, first guess at the structure, which DFT may not use (25 atoms): 16 s on 4 vCPUs (AMD EPYC).", "r²SCAN+rVV10 single point, 7 runs (25 atoms, spin-polarised): from 39 s (25 k-points, light settings) to 2.9 min (162 k-points) on 16 vCPUs, summing to 12 min.", "r²SCAN+rVV10 relaxation (25 atoms, 4×4×4 k-mesh, spin-polarised, 6 steps): 50 s on 16 vCPUs (Intel Xeon).", "r²SCAN+rVV10 single point, 16 runs (spin-polarised): from 10 s (25 atoms, 25 k-points, light settings) to 7.6 min (50 atoms, 128 k-points) on 16 vCPUs, summing to 31 min.", "r²SCAN+rVV10 single point with band energies, 2 runs (50 atoms, 128 k-points, spin-polarised): 9.1 min (bands at 114 k-points) and 14 min (bands at 50 k-points) on 16 vCPUs (Intel Xeon).", "Together these used 18 vCPU-hours."]}}